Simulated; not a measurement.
{"formula": "GaI3", "space_group": "P2_1/c", "property": "refractive index and optical absorption", "method": {"name": "r²SCAN with spin–orbit coupling, by independent particles, with the shift that would give HSE06's gap without the coupling, and without excitons, local fields or phonons", "program": "dft", "known_error": "In our tests it missed 15 measured gaps of compounds of Tl, Pb or Bi by 0.4 eV on average, mostly too low, and eight refractive indices were 4% too high."}, "notes": ["Each transition is smeared by 0.1 eV, which limits how well an onset is placed.", "The onsets rest on HSE06's gap, which is too narrow in such crystals, and leave out excitons, which lower a real edge and so take back much of that error, or reverse it. In our two tests, that gap lay 0.3 and 0.4 eV above the measured edge of absorption.", "The remaining notes are on the crystal's structure and ground state.", "Only estimates put some other structures of this formula higher, so one may still be lower. They rest on stored DFT results in the DFT code's r²SCAN+D4, shifted by a fit to the scale of the DFT code's r²SCAN+rVV10. Only the shift depends on structures that a learned potential relaxed.", "In a crystal of molecules, the gap in r²SCAN+rVV10 was typically 35 to 45% narrower than by G₀W₀ in our tests.", "With spin–orbit coupling a gap in r²SCAN+rVV10 is usually too narrow, so it needn't be nearer the real one than the gap without."], "structure": {"cell": {"a": 9.546, "b": 6.008, "c": 11.78, "beta": 107.75}, "sites": [["Ga", "4e", 0.1979, 0.0016, 0.0489], ["I", "4e", 0.0007, 0.7316, 0.3801], ["I", "4e", 0.3316, 0.2438, 0.4502], ["I", "4e", 0.3334, 0.7522, 0.7135]], "relaxed_in": "r²SCAN+rVV10", "starting_structure": "a measured one from the Crystallography Open Database"}, "values": {"refractive_index_at_long_wavelengths": 2.13, "electronic_permittivity": 4.55, "refractive_index_at_589_nm": 2.26, "refractive_index_at_589_nm_by_polarisation": {"along b": 2.24, "perpendicular to the ab plane": 2.26, "along a": 2.27}, "birefringence_at_long_wavelengths": 0.029, "birefringence_at_589_nm": 0.037, "abbe_number": 11, "onset_of_direct_absorption_at_1_per_μm_eV": 2.95, "onset_above_band_gap_eV": 0.11, "onset_of_direct_absorption_at_10_per_μm_eV": 3.41, "direct_absorption_at_589_nm_per_μm": 0, "efficiency_of_an_ideal_solar_cell_0.5_μm_thick_by_direct_absorption_percent": 5.3}, "ground_state": {"method": "r²SCAN+rVV10", "program": "dft", "energy_above_hull_meV_per_atom": 0, "magnetic_order": "none"}, "notes_on_the_results": {"notes": ["Every transition is moved up by 0.63 eV, which without the coupling would make the least direct gap 3.10 eV, as in HSE06. The coupling narrows r²SCAN's least direct gap by 0.25 eV, to 2.22 eV, which the shift makes 2.85 eV. It narrows r²SCAN's band gap by 0.26 eV, and the same change turns the 3.10 eV in HSE06 into 2.84 eV.", "The polarisations' onsets lie close together: their spread, from where one reaches 1 per μm to where all do, is 0.03 eV.", "Up to 10 eV, the mean ε₂, smoothed by 0.1 eV, has peaks of 3.0 at 3.8 eV, 6.2 at 6.7 eV and 6.6 at 8.5 eV.", "Sunlight (AM1.5G) offers 2.8 mA/cm² above the band gap of 2.84 eV, of which a film 500 nm thick on a mirror, with no reflection at its front, absorbs 2.3. With only the radiative loss of a perfect absorber with that gap, a film's efficiency would be 5.3%.", "Without the coupling, by the same functional and shift, absorption would reach 1 per μm at 3.16 eV, which is 0.06 eV above its band gap of 3.10 eV; the index at 589 nm would be 2.24; the Abbe number would be 12.4; a film's efficiency would be 3.1%."]}, "run_times": {"this_property": ["r²SCAN single point (16 atoms, 18 k-points): 21 s on 4 vCPUs (Intel Xeon).", "r²SCAN single point (16 atoms, 60 k-points): 23 s on 16 vCPUs (Intel Xeon).", "r²SCAN single point with band energies, 2 runs (16 atoms, 18 k-points): 7 s (bands at 26 k-points) and 29 s (bands at 55 k-points) on 16 vCPUs.", "HSE06 single point with band energies (16 atoms, 18 k-points, bands at 7 k-points): 50 s on 32 vCPUs (Intel Xeon).", "r²SCAN+SOC single point with band energies (16 atoms, 18 k-points, with a search for the band edges over many further k-points): 21 s on 16 vCPUs (AMD EPYC).", "r²SCAN+SOC single point with independent-particle optics (16 atoms, 45 k-points, 360-point k-mesh for the optics, 470 bands): 23 min on 16 vCPUs (Intel Xeon).", "r²SCAN single point with independent-particle optics (16 atoms, 45 k-points, 360-point k-mesh for the optics, 235 bands): 2.8 min on 16 vCPUs (Intel Xeon).", "r²SCAN single point with independent-particle optics (16 atoms, 32 k-points, 16-point k-mesh for the optics, 235 bands, k·p interpolation between the k-points): 3.8 min on 4 vCPUs (Intel Xeon).", "Together these used 7.9 vCPU-hours."]}}